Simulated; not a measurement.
{"formula": "CsK2CeF6", "space_group": "R3", "property": "relaxed structure and formation energy", "method": {"name": "r²SCAN+U (U = 1 eV on Ce)", "program": "dft", "known_error": "On oxides and halides of Ce and uranium in our tests, it missed measured formation enthalpies by 0.04 eV per atom on average."}, "notes": ["A learned potential took the relaxation's first steps, and DFT finished it. No distortion of lower symmetry was looked for, except any that an order of spins or orbitals brings, so the crystal may be unstable against one.", "The hull is built from a list of measured and predicted phases of these elements, in the same method. Most of those were relaxed by a learned potential and then loosely by DFT, which in a few left the potential's cell as it was.", "The energies of the metals with a U, and of O₂, F₂ and Cl₂, each have a shift that is fitted to measured formation enthalpies.", "In our tests on fluorides of Cr and Co, the method favoured the metal's higher valence by about 0.2 eV per metal atom, which bears on the energy above the hull.", "A label such as K1 counts that element's sites, in the structure's order.", "The formation energy is relative to bcc Cs, bcc K, Ce's fitted energy and F₂'s fitted energy.", "Our list of phases has no other structure of this formula, so none was compared.", "The electrons with a U may settle in several states, and this is the lowest that a search found in this cell. The moment on Ce is the spin alone, without the orbital moment, which opposes the spin and is usually larger.", "In our tests on UO₂, CeO₂ and CeF₃, the gap in r²SCAN+U was about 1 to 3 eV too narrow (against the measured gaps in Chen and Kaltsoyannis, J. Phys. Chem. C 126, 11426, 2022; Lukens et al., Chemical Science, 2023; and Itoh et al., Journal of Luminescence, 2009).", "r²SCAN+U can choose the wrong magnetic order, or give one to a crystal that really has none."], "caution": "Some of these results are doubtful; see the notes after them.", "values": {"formation_energy_eV_per_atom": -3.526, "energy_above_hull_meV_per_atom": 46, "band_gap_eV": 2.17, "gap_is_direct": true, "least_direct_gap_eV": 2.17, "density_g_per_cm3": 3.45, "volume_Å3_per_atom": 22.42, "magnetic_order": "ferromagnetic", "kind_of_order_is_decided_in_this_method": false, "net_moment_μB_per_formula_unit": 1.0, "dimensions_of_bonding": 3, "is_polar": true, "nearest_neighbours_Å": {"Ce–F": 2.31, "K–F": 2.58, "Cs–F": 2.89}, "neighbours": {"Cs": "6 F (3 at 2.89 and 3 at 3.10 Å) [CsF₆ octahedron, angles 76 to 108°]", "K1": "6 F (3 at 2.58 and 3 at 2.73 Å)", "K2": "6 F (3 at 2.65 and 3 at 2.72 Å) [KF₆ octahedron, angles 66 to 104°]", "Ce": "6 F at 2.31 Å [CeF₆ octahedron, angles 80 to 102°]", "F1": "1 Ce at 2.31 Å, 2 K at 2.65 and 2.73 Å and 1 Cs at 3.10 Å", "F2": "1 Ce at 2.31 Å, 2 K at 2.58 and 2.72 Å and 1 Cs at 2.89 Å"}, "shortest_distances_of_other_pairs_Å": {"K–Ce": 3.66, "Cs–K": 3.77}, "lowest_mixture_of_other_formulas": [{"formula": "Cs2CeF5", "space_group": "Pnma", "share_of_atoms": 0.4, "formation_energy_eV_per_atom": -3.714, "structure_is_from": "Alexandria"}, {"formula": "KF", "space_group": "Fm-3m", "share_of_atoms": 0.3, "formation_energy_eV_per_atom": -2.939, "structure_is_from": "the Materials Project"}, {"formula": "KCeF4", "space_group": "Pnma", "share_of_atoms": 0.3, "formation_energy_eV_per_atom": -4.015, "structure_is_from": "the Materials Project"}], "energy_above_that_mixture_meV_per_atom": 46}, "structure": {"cell": {"a": 6.697, "c": 17.315}, "sites": [["Cs", "3a", 0, 0, 0], ["K", "3a", 0, 0, 0.2175], ["K", "3a", 0, 0, 0.7292], ["Ce", "3a", 0, 0, 0.5177], ["F", "9b", 0.0347, 0.6877, 0.1252], ["F", "9b", 0.0979, 0.3948, 0.2738]], "relaxed_in": "r²SCAN+U (U = 1 eV on Ce)", "before_relaxation": {"source": "a calculated one from the Alexandria database", "space_group": "R3", "cell": {"a": 6.77, "c": 17.597}, "sites": [["Cs", "3a", 0, 0, 0], ["K", "3a", 0, 0, 0.217], ["K", "3a", 0, 0, 0.7278], ["Ce", "3a", 0, 0, 0.5166], ["F", "9b", 0.0402, 0.6876, 0.1228], ["F", "9b", 0.0921, 0.397, 0.2705]]}}, "notes_on_the_results": {"notes": ["The lowest orders that were compared lie within 1 meV per magnetic atom of each other, so in this method the crystal would order only below about 10 K, if at all, unless other pairs of spins couple more strongly.", "The magnetic order is undecided, since the lowest states are too close to rank with confidence.", "Occupations of the f shells' natural orbitals, out of 1 for each spin, with U = 1 eV on Ce: Ce, majority 1.00, 0.03 × 3, 0.01 × 3 and minority 0.02 × 3, 0.01 × 3, 0.00.", "The band gap is direct, at Γ. Both edges of the gap belong to the majority spin. The valence bands are as high at the zone-boundary point k = (0, 0, 1.5), to within 0.01 eV. Here k is in the reciprocal axes of the conventional cell."]}, "run_times": {"relaxation_and_ground_state": ["The learned potential PET-MAD, first guess at the structure, which DFT may not use (10 atoms): 16 s on 4 vCPUs (AMD EPYC).", "r²SCAN+U single point, 7 runs: from 16 s (10 atoms, 3×3×3 k-mesh, light settings) to 54 s (10 atoms, 50 k-points, spin-polarised) on 4 vCPUs (Intel Xeon), summing to 3.8 min.", "r²SCAN+U single point, 4 runs (spin-polarised): from 16 s (20 atoms, 16 k-points, light settings) to 45 s (20 atoms, 108 k-points) on 16 vCPUs, summing to 2.0 min.", "r²SCAN+U search for the lowest filling of the orbitals, 2 runs (10 atoms, 16 k-points, spin-polarised, light settings): 14 to 17 s each on 4 vCPUs (Intel Xeon).", "r²SCAN+U relaxation (10 atoms, 50 k-points, spin-polarised, 6 steps): 50 s on 16 vCPUs (Intel Xeon).", "r²SCAN+U single point with band energies, 2 runs (10 atoms, 6×6×6 k-mesh, spin-polarised): 32 s (bands at 6 k-points) and 35 s (bands at 40 k-points) on 16 vCPUs (Intel Xeon).", "Together these used 82 vCPU-minutes."]}}